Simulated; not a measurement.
{"material": "amorphous Si₀.₈Ga₀.₂O₁.₉ on GaP", "family": "amorphous insulators on silicon, germanium and other cubic channels", "design": {"channel": "GaP", "host": "Si", "guest": "Ga", "share": 0.2, "nitrogen": 0}, "what": "one periodic stack of amorphous Si₀.₈Ga₀.₂O₁.₉ and GaP(001), with two interfaces", "formula": "Ga58O107P40Si40", "method": "A stack is periodic, with two abrupt interfaces on GaP(001), and has no native oxide, interlayer, hydrogen or fixed charge. Both of the channel's faces end in Ga. The insulator has just enough extra anions to take the electrons of the faces' cut bonds. The insulator was melted and quenched between the faces by the learned potential PET-MAD, with every mass set to 25 u, under restraints that keep the channel whole, its back bonds free of anions, the anions apart and the film unpolarised. Then r²SCAN relaxed it for up to about eight steps at one k-point, with the channel's inner planes held, and lined up the two sides by the potentials at their atoms. The insulator's edges are medians over 6 cells of the glass alone, which PET-MAD quenched and r²SCAN relaxed. They are from PBE0 with 1/ε∞ of exact exchange, in one snapshot of PET-MAD's zero-point and 300 K vibrations. The channel's edges are HSE06's at r²SCAN's lattice, with the valence edge raised as spin–orbit coupling raises r²SCAN's. The code is our DFT code, but for the channel's lattice and spin–orbit shift and the glass's ε∞, which are VASP's.", "check_against_measurements": {"summary": "This method failed its check, against internal photoemission from one group on 12 channels and photoemission from seven groups on silicon. Between channels, a change in the insulator's conduction edge over the channel's valence edge was 0.68 eV off (root mean square), where 0.5 was allowed and predicting no change gives 0.70. A change of insulator was 0.69 eV off for electrons, against 0.64, and 0.87 for holes, against 0.92. Without silica, both were about twice as far off as predicting no change. Against internal photoemission, the conduction edges of insulators other than silica lay 0.5 eV too low on silicon, on average, and 0.5 eV too high on germanium. Barriers for holes were 0.7 eV too high on average, and Al₂O₃'s and HfO₂'s on silicon 0.9 to 2.3 eV too high. Nine of the alloy channels weren't compared, SiGe among them. The channel's gap, which the barrier for electrons subtracts, is unchecked, as are the density, the permittivity and the bonds.", "properties": {}}, "caveats": ["The potential feels no long-range field, and it sets where the ions near the interface end up, and so the interface's dipole. Melting eight pairs again in r²SCAN moved their mean barriers by up to 0.7 eV, and the standard errors leave that out.", "A stack has a gap if r²SCAN gives it over 0.3 eV at its one k-point. The others are averaged in, and the mean is unsound if they are the majority.", "By our own rule, a cell is partly crystallised if its cations' strongest Bragg peak is over half a perfect crystal's. Glassy ones have 0.15 to 0.4 of it, and some lie between.", "The hybrid's gaps of these glasses can miss those of real films by about 2 eV either way. Silica's is 9.9 eV against a measured 8.9 (Afanas'ev and Stesmans, 2000)."], "this_stack": {"electron_barrier_ev": 2.988, "hole_barrier_ev": 2.993, "r2scan_gap_at_one_k_point_ev": 2.186}, "mean_of_all_stacks": {"electron_barrier_ev": 2.387, "hole_barrier_ev": 3.596, "percent_with_a_gap": 80.0}, "partly_crystallised": false, "strongest_bragg_peak_of_the_cations": 0.184, "mean_atom_of_the_channel_faces": {"bonds_to_insulator_anions": 1.938, "bonds_to_insulator_cations": 0.062, "bonds_along_the_face": 0.0, "share_with_under_four_bonds": 0.125}, "largest_force_left_ev_angstrom": 0.15, "quench_ps": 13.8, "structure_from_learned_potential": {"lattice_angstrom": [[10.9, 0.0, 0.0], [0.0, 10.9, 0.0], [0.0, 0.0, 35.38]], "sites_fractional": [["Ga", 0.0102, 0.0197, 0.3882], ["Ga", 0.2388, 0.2309, 0.3869], ["Ga", 0.003, 0.517, 0.3866], ["Ga", 0.213, 0.7112, 0.3779], ["Ga", 0.5046, 0.0463, 0.3723], ["Ga", 0.7333, 0.2546, 0.3875], ["Ga", 0.5335, 0.515, 0.3847], ["Ga", 0.7289, 0.7578, 0.3918], ["P", 0.1253, 0.377, 0.3502], ["P", 0.3602, 0.1418, 0.3389], ["P", 0.1207, 0.8791, 0.3491], ["P", 0.3832, 0.625, 0.3489], ["P", 0.6382, 0.3864, 0.3437], ["P", 0.8709, 0.1304, 0.3509], ["P", 0.6288, 0.888, 0.3466], ["P", 0.8689, 0.6364, 0.3491], ["Ga", 0.0019, 0.2549, 0.3101], ["Ga", 0.2466, 0.9964, 0.3068], ["Ga", 0.9954, 0.7502, 0.3092], ["Ga", 0.2515, 0.4963, 0.3096], ["Ga", 0.5057, 0.26, 0.3064], ["Ga", 0.7553, 0.0029, 0.308], ["Ga", 0.5032, 0.7565, 0.309], ["Ga", 0.7621, 0.5114, 0.3073], ["P", 0.125, 0.125, 0.2696], ["P", 0.375, 0.375, 0.2696], ["P", 0.125, 0.625, 0.2696], ["P", 0.375, 0.875, 0.2696], ["P", 0.625, 0.125, 0.2696], ["P", 0.875, 0.375, 0.2696], ["P", 0.625, 0.625, 0.2696], ["P", 0.875, 0.875, 0.2696], ["Ga", 0.0, 0.0, 0.2311], ["Ga", 0.25, 0.25, 0.2311], ["Ga", 0.0, 0.5, 0.2311], ["Ga", 0.25, 0.75, 0.2311], ["Ga", 0.5, 0.0, 0.2311], ["Ga", 0.75, 0.25, 0.2311], ["Ga", 0.5, 0.5, 0.2311], ["Ga", 0.75, 0.75, 0.2311], ["P", 0.125, 0.375, 0.1926], ["P", 0.375, 0.125, 0.1926], ["P", 0.125, 0.875, 0.1926], ["P", 0.375, 0.625, 0.1926], ["P", 0.625, 0.375, 0.1926], ["P", 0.875, 0.125, 0.1926], ["P", 0.625, 0.875, 0.1926], ["P", 0.875, 0.625, 0.1926], ["Ga", 0.0, 0.25, 0.154], ["Ga", 0.25, 0.0, 0.154], ["Ga", 0.0, 0.75, 0.154], ["Ga", 0.25, 0.5, 0.154], ["Ga", 0.5, 0.25, 0.154], ["Ga", 0.75, 0.0, 0.154], ["Ga", 0.5, 0.75, 0.154], ["Ga", 0.75, 0.5, 0.154], ["P", 0.125, 0.125, 0.1155], ["P", 0.375, 0.375, 0.1155], ["P", 0.125, 0.625, 0.1155], ["P", 0.375, 0.875, 0.1155], ["P", 0.625, 0.125, 0.1155], ["P", 0.875, 0.375, 0.1155], ["P", 0.625, 0.625, 0.1155], ["P", 0.875, 0.875, 0.1155], ["Ga", 0.0028, 0.9953, 0.078], ["Ga", 0.2554, 0.2444, 0.0781], ["Ga", 0.0018, 0.4935, 0.0782], ["Ga", 0.249, 0.7533, 0.0786], ["Ga", 0.5022, 0.0018, 0.0764], ["Ga", 0.7478, 0.256, 0.0747], ["Ga", 0.505, 0.5014, 0.0758], ["Ga", 0.752, 0.7449, 0.0765], ["P", 0.1202, 0.358, 0.0408], ["P", 0.3891, 0.1387, 0.0377], ["P", 0.1352, 0.8846, 0.0389], ["P", 0.3751, 0.6324, 0.0416], ["P", 0.6316, 0.3874, 0.0321], ["P", 0.8787, 0.1176, 0.0381], ["P", 0.6192, 0.8642, 0.0375], ["P", 0.8837, 0.6186, 0.0392], ["Ga", 0.0276, 0.2084, 0.9997], ["Ga", 0.27, 0.0103, 0.0002], ["Ga", 0.033, 0.7315, 0.0069], ["Ga", 0.2547, 0.4881, 0.0112], ["Ga", 0.4875, 0.2807, 0.9937], ["Ga", 0.7406, 0.9982, 0.0051], ["Ga", 0.4585, 0.7796, 0.998], ["Ga", 0.7768, 0.5029, 0.9931], ["O", 0.2641, 0.5787, 0.9235], ["Si", 0.4809, 0.2801, 0.4311], ["O", 0.099, 0.5146, 0.5706], ["O", 0.377, 0.1379, 0.58], ["Si", 0.0301, 0.8662, 0.7053], ["Ga", 0.1108, 0.8914, 0.7935], ["O", 0.5019, 0.4245, 0.4265], ["O", 0.7026, 0.9288, 0.6697], ["O", 0.1444, 0.6083, 0.9869], ["O", 0.1489, 0.0266, 0.4987], ["O", 0.5957, 0.0529, 0.8931], ["Si", 0.6876, 0.5256, 0.8155], ["O", 0.7085, 0.9619, 0.5644], ["O", 0.6473, 0.1852, 0.63], ["O", 0.7279, 0.9059, 0.8434], ["Si", 0.9077, 0.8743, 0.46], ["O", 0.9762, 0.2072, 0.9485], ["Ga", 0.4117, 0.5235, 0.9398], ["Si", 0.7969, 0.5447, 0.5151], ["Si", 0.5727, 0.0817, 0.7414], ["O", 0.6611, 0.0406, 0.4471], ["Ga", 0.7504, 0.756, 0.8631], ["O", 0.2261, 0.3103, 0.699], ["O", 0.6947, 0.03, 0.9592], ["Si", 0.6261, 0.4337, 0.5764], ["O", 0.7941, 0.5317, 0.7091], ["Si", 0.6267, 0.0102, 0.8496], ["O", 0.182, 0.6613, 0.6509], ["O", 0.5285, 0.206, 0.95], ["O", 0.9377, 0.3466, 0.8902], ["Si", 0.9969, 0.1699, 0.7907], ["Si", 0.9852, 0.1495, 0.587], ["O", 0.9872, 0.6926, 0.6091], ["O", 0.6459, 0.6132, 0.4095], ["O", 0.0641, 0.7549, 0.8209], ["O", 0.4731, 0.9415, 0.4833], ["Si", 0.8989, 0.6995, 0.9335], ["Si", 0.0899, 0.2576, 0.7111], ["O", 0.1029, 0.4813, 0.8544], ["O", 0.2753, 0.9156, 0.8035], ["O", 0.1642, 0.2615, 0.8848], ["O", 0.6717, 0.1385, 0.8306], ["O", 0.9133, 0.418, 0.4186], ["O", 0.7609, 0.6256, 0.9494], ["Si", 0.4212, 0.6201, 0.8089], ["O", 0.4619, 0.0043, 0.7616], ["O", 0.7959, 0.3447, 0.6656], ["O", 0.7322, 0.1385, 0.5116], ["O", 0.9581, 0.0038, 0.4392], ["Si", 0.0596, 0.3422, 0.8618], ["O", 0.8824, 0.1867, 0.617], ["Si", 0.145, 0.3813, 0.5849], ["O", 0.1019, 0.8486, 0.7435], ["O", 0.7563, 0.6433, 0.4843], ["O", 0.3789, 0.4133, 0.9795], ["O", 0.4519, 0.7609, 0.7818], ["O", 0.339, 0.2478, 0.4275], ["O", 0.7688, 0.5969, 0.8461], ["Si", 0.4378, 0.6674, 0.7409], ["Si", 0.713, 0.2326, 0.7975], ["O", 0.1299, 0.1227, 0.4095], ["O", 0.4921, 0.6959, 0.4925], ["Si", 0.0174, 0.6387, 0.5676], ["O", 0.0344, 0.2702, 0.8232], ["Si", 0.3163, 0.6428, 0.6695], ["Si", 0.7647, 0.9092, 0.7108], ["O", 0.1747, 0.1376, 0.9757], ["Si", 0.4415, 0.8234, 0.5084], ["O", 0.8334, 0.923, 0.4984], ["O", 0.526, 0.1115, 0.6995], ["O", 0.0239, 0.796, 0.4744], ["O", 0.4904, 0.8736, 0.5486], ["O", 0.3882, 0.6529, 0.5748], ["O", 0.498, 0.9538, 0.8324], ["O", 0.3127, 0.636, 0.8376], ["O", 0.0515, 0.2737, 0.5716], ["O", 0.6093, 0.8183, 0.4336], ["O", 0.621, 0.7403, 0.8974], ["Si", 0.3934, 0.2841, 0.588], ["Ga", 0.616, 0.6692, 0.4597], ["Si", 0.0308, 0.6541, 0.6515], ["O", 0.6924, 0.992, 0.7416], ["Si", 0.898, 0.345, 0.4578], ["O", 0.7167, 0.5888, 0.7751], ["O", 0.5185, 0.3338, 0.5689], ["O", 0.3905, 0.5564, 0.7681], ["O", 0.9386, 0.7866, 0.9683], ["Ga", 0.2708, 0.7648, 0.5674], ["O", 0.7459, 0.3693, 0.5939], ["O", 0.8474, 0.8072, 0.4246], ["O", 0.1367, 0.3999, 0.954], ["O", 0.3599, 0.8931, 0.9775], ["O", 0.5136, 0.6671, 0.9623], ["O", 0.9851, 0.7373, 0.6857], ["O", 0.6136, 0.2067, 0.7636], ["Si", 0.4163, 0.9193, 0.7959], ["Si", 0.7656, 0.27, 0.6275], ["O", 0.3363, 0.4976, 0.6737], ["O", 0.5459, 0.2377, 0.471], ["O", 0.8766, 0.7718, 0.8963], ["O", 0.0818, 0.0641, 0.6094], ["O", 0.5436, 0.5627, 0.8259], ["O", 0.7026, 0.3766, 0.812], ["O", 0.5674, 0.2003, 0.3984], ["O", 0.5615, 0.5039, 0.9184], ["Si", 0.5875, 0.8963, 0.5817], ["O", 0.1232, 0.6152, 0.4067], ["Si", 0.5448, 0.9457, 0.444], ["O", 0.5698, 0.5316, 0.6063], ["O", 0.8494, 0.394, 0.9627], ["O", 0.7621, 0.7675, 0.7251], ["Si", 0.1349, 0.5439, 0.9437], ["O", 0.4281, 0.6974, 0.6448], ["O", 0.8553, 0.4251, 0.4936], ["O", 0.9219, 0.0711, 0.5526], ["O", 0.5088, 0.9783, 0.6149], ["O", 0.773, 0.2539, 0.4439], ["O", 0.6759, 0.4998, 0.5383], ["O", 0.1079, 0.7478, 0.5498], ["O", 0.2885, 0.0654, 0.646], ["O", 0.8977, 0.6095, 0.5427], ["O", 0.0806, 0.202, 0.753], ["O", 0.5663, 0.6392, 0.7207], ["Ga", 0.1348, 0.8636, 0.5051], ["Si", 0.4976, 0.6602, 0.6059], ["Si", 0.1388, 0.0525, 0.652], ["Si", 0.7997, 0.0203, 0.5319], ["O", 0.294, 0.8081, 0.5149], ["O", 0.28, 0.3553, 0.5676], ["Si", 0.639, 0.13, 0.9296], ["O", 0.073, 0.154, 0.6784], ["O", 0.8513, 0.2021, 0.7833], ["O", 0.0074, 0.2577, 0.4702], ["Si", 0.3578, 0.021, 0.6076], ["Ga", 0.144, 0.2427, 0.9338], ["O", 0.6067, 0.7626, 0.5998], ["Si", 0.8716, 0.2991, 0.9283], ["Si", 0.7135, 0.6311, 0.7319], ["O", 0.1155, 0.9226, 0.6715], ["O", 0.9075, 0.9495, 0.7101], ["Si", 0.6184, 0.6389, 0.9285], ["O", 0.9848, 0.3638, 0.7102], ["O", 0.2829, 0.9066, 0.5923], ["O", 0.3838, 0.3055, 0.6338], ["Si", 0.8852, 0.4413, 0.6861], ["O", 0.749, 0.2249, 0.9182], ["O", 0.0231, 0.0315, 0.8028], ["O", 0.3351, 0.7075, 0.7109], ["Ga", 0.6048, 0.057, 0.6585], ["Si", 0.6759, 0.1668, 0.4705], ["O", 0.0067, 0.5958, 0.9274], ["Ga", 0.0801, 0.1121, 0.4616], ["O", 0.4408, 0.9814, 0.4142], ["Si", 0.2776, 0.3691, 0.66], ["Ga", 0.1452, 0.6277, 0.8363], ["O", 0.1612, 0.3826, 0.6308], ["O", 0.9674, 0.5218, 0.6571]]}, "structure_after_r2scan": {"lattice_angstrom": [[10.9, 0.0, 0.0], [0.0, 10.9, 0.0], [0.0, 0.0, 35.38]], "sites_fractional": [["Ga", 0.0062, 0.0161, 0.3885], ["Ga", 0.2348, 0.227, 0.3871], ["Ga", 0.9984, 0.5127, 0.387], ["Ga", 0.2095, 0.7098, 0.3784], ["Ga", 0.5019, 0.0447, 0.3724], ["Ga", 0.7301, 0.2526, 0.3876], ["Ga", 0.529, 0.5121, 0.384], ["Ga", 0.7222, 0.7556, 0.3918], ["P", 0.1229, 0.3748, 0.3505], ["P", 0.3578, 0.141, 0.3387], ["P", 0.1182, 0.8775, 0.349], ["P", 0.3797, 0.6242, 0.3488], ["P", 0.6362, 0.3841, 0.3434], ["P", 0.8686, 0.1289, 0.3509], ["P", 0.6265, 0.8876, 0.3465], ["P", 0.8659, 0.6347, 0.3493], ["Ga", 0.0003, 0.253, 0.3102], ["Ga", 0.2449, 0.9947, 0.3069], ["Ga", 0.9937, 0.7479, 0.3093], ["Ga", 0.2494, 0.4951, 0.3097], ["Ga", 0.5043, 0.2582, 0.3065], ["Ga", 0.7543, 0.0022, 0.308], ["Ga", 0.5012, 0.7548, 0.3091], ["Ga", 0.7604, 0.5096, 0.3072], ["P", 0.125, 0.125, 0.2696], ["P", 0.375, 0.375, 0.2696], ["P", 0.125, 0.625, 0.2696], ["P", 0.375, 0.875, 0.2696], ["P", 0.625, 0.125, 0.2696], ["P", 0.875, 0.375, 0.2696], ["P", 0.625, 0.625, 0.2696], ["P", 0.875, 0.875, 0.2696], ["Ga", 0.0, 0.0, 0.2311], ["Ga", 0.25, 0.25, 0.2311], ["Ga", 0.0, 0.5, 0.2311], ["Ga", 0.25, 0.75, 0.2311], ["Ga", 0.5, 0.0, 0.2311], ["Ga", 0.75, 0.25, 0.2311], ["Ga", 0.5, 0.5, 0.2311], ["Ga", 0.75, 0.75, 0.2311], ["P", 0.125, 0.375, 0.1926], ["P", 0.375, 0.125, 0.1926], ["P", 0.125, 0.875, 0.1926], ["P", 0.375, 0.625, 0.1926], ["P", 0.625, 0.375, 0.1926], ["P", 0.875, 0.125, 0.1926], ["P", 0.625, 0.875, 0.1926], ["P", 0.875, 0.625, 0.1926], ["Ga", 0.0, 0.25, 0.154], ["Ga", 0.25, 0.0, 0.154], ["Ga", 0.0, 0.75, 0.154], ["Ga", 0.25, 0.5, 0.154], ["Ga", 0.5, 0.25, 0.154], ["Ga", 0.75, 0.0, 0.154], ["Ga", 0.5, 0.75, 0.154], ["Ga", 0.75, 0.5, 0.154], ["P", 0.125, 0.125, 0.1155], ["P", 0.375, 0.375, 0.1155], ["P", 0.125, 0.625, 0.1155], ["P", 0.375, 0.875, 0.1155], ["P", 0.625, 0.125, 0.1155], ["P", 0.875, 0.375, 0.1155], ["P", 0.625, 0.625, 0.1155], ["P", 0.875, 0.875, 0.1155], ["Ga", 0.0029, 0.9944, 0.0775], ["Ga", 0.2558, 0.2433, 0.078], ["Ga", 0.0024, 0.4924, 0.0779], ["Ga", 0.2492, 0.7527, 0.0782], ["Ga", 0.5029, 0.0003, 0.0762], ["Ga", 0.7482, 0.2543, 0.0746], ["Ga", 0.5055, 0.5001, 0.0758], ["Ga", 0.7526, 0.7437, 0.0763], ["P", 0.1194, 0.355, 0.0407], ["P", 0.3873, 0.135, 0.0375], ["P", 0.1332, 0.8808, 0.0379], ["P", 0.3752, 0.6301, 0.0414], ["P", 0.63, 0.3838, 0.0321], ["P", 0.8779, 0.1162, 0.0376], ["P", 0.6184, 0.8611, 0.0373], ["P", 0.882, 0.6152, 0.0387], ["Ga", 0.0271, 0.207, 0.9988], ["Ga", 0.268, 0.0065, 0.9994], ["Ga", 0.0318, 0.7257, 0.0056], ["Ga", 0.255, 0.484, 0.0113], ["Ga", 0.486, 0.2747, 0.9935], ["Ga", 0.7419, 0.9931, 0.0046], ["Ga", 0.4588, 0.7754, 0.9973], ["Ga", 0.7746, 0.4968, 0.9928], ["O", 0.2609, 0.5682, 0.9233], ["Si", 0.4771, 0.2778, 0.4309], ["O", 0.086, 0.5051, 0.5714], ["O", 0.3676, 0.1306, 0.5793], ["Si", 0.0215, 0.859, 0.7057], ["Ga", 0.1019, 0.8844, 0.794], ["O", 0.4976, 0.4222, 0.4258], ["O", 0.6949, 0.9197, 0.6687], ["O", 0.1428, 0.6001, 0.9867], ["O", 0.1432, 0.0176, 0.4983], ["O", 0.5898, 0.0427, 0.893], ["Si", 0.677, 0.5138, 0.814], ["O", 0.7004, 0.954, 0.5638], ["O", 0.6345, 0.1791, 0.631], ["O", 0.7215, 0.895, 0.8432], ["Si", 0.9014, 0.8696, 0.4598], ["O", 0.9717, 0.1986, 0.9482], ["Ga", 0.4093, 0.5159, 0.9397], ["Si", 0.7874, 0.5373, 0.5148], ["Si", 0.5613, 0.0694, 0.7409], ["O", 0.6498, 0.0358, 0.447], ["Ga", 0.7451, 0.7438, 0.8621], ["O", 0.217, 0.3029, 0.6991], ["O", 0.6933, 0.0203, 0.9587], ["Si", 0.6162, 0.4253, 0.5759], ["O", 0.7832, 0.5229, 0.7074], ["Si", 0.6192, 0.9985, 0.8494], ["O", 0.1732, 0.6561, 0.6494], ["O", 0.5252, 0.1952, 0.9505], ["O", 0.9299, 0.3387, 0.8902], ["Si", 0.9863, 0.162, 0.7903], ["Si", 0.9746, 0.138, 0.5869], ["O", 0.9752, 0.6863, 0.6089], ["O", 0.6414, 0.6099, 0.4085], ["O", 0.054, 0.7486, 0.8217], ["O", 0.4587, 0.9334, 0.4819], ["Si", 0.8962, 0.69, 0.9328], ["Si", 0.0805, 0.2502, 0.7107], ["O", 0.0915, 0.474, 0.8537], ["O", 0.267, 0.9048, 0.8041], ["O", 0.1557, 0.254, 0.8833], ["O", 0.6616, 0.1266, 0.8298], ["O", 0.9067, 0.4107, 0.4179], ["O", 0.7584, 0.6178, 0.9493], ["Si", 0.4111, 0.6069, 0.8074], ["O", 0.4521, 0.9923, 0.7617], ["O", 0.7916, 0.3353, 0.6642], ["O", 0.7252, 0.1313, 0.5114], ["O", 0.9526, 0.9996, 0.4393], ["Si", 0.0498, 0.3345, 0.8611], ["O", 0.8674, 0.1719, 0.6157], ["Si", 0.1332, 0.3718, 0.5854], ["O", 0.0916, 0.8403, 0.7442], ["O", 0.7476, 0.636, 0.4839], ["O", 0.3782, 0.4081, 0.98], ["O", 0.4419, 0.75, 0.7811], ["O", 0.3355, 0.2442, 0.4274], ["O", 0.7596, 0.5855, 0.8442], ["Si", 0.4282, 0.659, 0.7397], ["Si", 0.7021, 0.2208, 0.7966], ["O", 0.1262, 0.1183, 0.4096], ["O", 0.4823, 0.6888, 0.4909], ["Si", 0.0067, 0.6303, 0.5678], ["O", 0.0213, 0.2644, 0.8223], ["Si", 0.3065, 0.636, 0.6687], ["Si", 0.7557, 0.8993, 0.71], ["O", 0.1733, 0.134, 0.9753], ["Si", 0.4319, 0.8152, 0.5077], ["O", 0.8238, 0.9159, 0.4976], ["O", 0.5128, 0.0968, 0.699], ["O", 0.0168, 0.7905, 0.4741], ["O", 0.484, 0.8656, 0.5473], ["O", 0.3806, 0.6439, 0.5743], ["O", 0.491, 0.9404, 0.8324], ["O", 0.3015, 0.6228, 0.8355], ["O", 0.0398, 0.2638, 0.5724], ["O", 0.6021, 0.8136, 0.4334], ["O", 0.6174, 0.729, 0.8969], ["Si", 0.3825, 0.2768, 0.5876], ["Ga", 0.6085, 0.6634, 0.459], ["Si", 0.022, 0.648, 0.6511], ["O", 0.6813, 0.9803, 0.7408], ["Si", 0.8919, 0.3387, 0.4575], ["O", 0.7041, 0.5766, 0.7735], ["O", 0.5068, 0.3276, 0.5683], ["O", 0.3824, 0.5457, 0.7661], ["O", 0.9364, 0.7798, 0.967], ["Ga", 0.262, 0.7544, 0.5673], ["O", 0.7351, 0.3584, 0.5931], ["O", 0.842, 0.8036, 0.424], ["O", 0.1329, 0.3895, 0.9539], ["O", 0.3605, 0.8899, 0.9774], ["O", 0.5112, 0.66, 0.962], ["O", 0.978, 0.7304, 0.6857], ["O", 0.6029, 0.1948, 0.7627], ["Si", 0.408, 0.9071, 0.7961], ["Si", 0.7549, 0.26, 0.6269], ["O", 0.3249, 0.4909, 0.673], ["O", 0.5415, 0.2363, 0.4709], ["O", 0.8732, 0.7571, 0.8948], ["O", 0.0704, 0.0525, 0.6096], ["O", 0.5329, 0.55, 0.8247], ["O", 0.6917, 0.3648, 0.8108], ["O", 0.5631, 0.1988, 0.3981], ["O", 0.56, 0.4934, 0.9191], ["Si", 0.5789, 0.8883, 0.5809], ["O", 0.1187, 0.6122, 0.406], ["Si", 0.5347, 0.9398, 0.4436], ["O", 0.5622, 0.5236, 0.6061], ["O", 0.8439, 0.383, 0.9634], ["O", 0.7538, 0.7576, 0.7243], ["Si", 0.1319, 0.5337, 0.9438], ["O", 0.4193, 0.6895, 0.6442], ["O", 0.8471, 0.4185, 0.4931], ["O", 0.916, 0.0602, 0.5516], ["O", 0.4996, 0.9704, 0.6139], ["O", 0.7682, 0.2461, 0.4439], ["O", 0.6666, 0.4914, 0.5378], ["O", 0.099, 0.7374, 0.5498], ["O", 0.2789, 0.0574, 0.6449], ["O", 0.8877, 0.6026, 0.5424], ["O", 0.0699, 0.1928, 0.7524], ["O", 0.5562, 0.6328, 0.7191], ["Ga", 0.1267, 0.8554, 0.5057], ["Si", 0.4896, 0.6519, 0.6055], ["Si", 0.1297, 0.0446, 0.6519], ["Si", 0.7919, 0.0121, 0.5316], ["O", 0.2851, 0.7981, 0.5147], ["O", 0.2677, 0.3467, 0.5676], ["Si", 0.6347, 0.1197, 0.9293], ["O", 0.0638, 0.1482, 0.6775], ["O", 0.8404, 0.1905, 0.7823], ["O", 0.0019, 0.252, 0.4698], ["Si", 0.3487, 0.0132, 0.6067], ["Ga", 0.1386, 0.2336, 0.9323], ["O", 0.598, 0.7547, 0.5991], ["Si", 0.8657, 0.2897, 0.9284], ["Si", 0.7031, 0.6216, 0.7306], ["O", 0.1089, 0.9162, 0.6725], ["O", 0.898, 0.9413, 0.7099], ["Si", 0.6161, 0.6292, 0.9284], ["O", 0.976, 0.3569, 0.7101], ["O", 0.2751, 0.8988, 0.5907], ["O", 0.3736, 0.2981, 0.6335], ["Si", 0.8776, 0.4335, 0.6853], ["O", 0.7436, 0.2155, 0.918], ["O", 0.0153, 0.025, 0.8031], ["O", 0.3247, 0.7007, 0.7101], ["Ga", 0.5949, 0.0469, 0.6581], ["Si", 0.6691, 0.1611, 0.4705], ["O", 0.003, 0.5848, 0.9279], ["Ga", 0.0757, 0.1067, 0.462], ["O", 0.4335, 0.9746, 0.4128], ["Si", 0.2677, 0.3611, 0.6599], ["Ga", 0.1343, 0.6197, 0.8358], ["O", 0.1504, 0.3727, 0.6311], ["O", 0.9608, 0.5149, 0.6569]]}, "definitions": "The barrier for holes is the channel's valence edge less the insulator's, and that for electrons is the insulator's conduction edge less the channel's. By our own rule, the glass's valence edge passes over one filled level for every 20 anions, which in oxides usually puts it 0.2 to 0.7 eV under the highest, and with nitrogen can put it further. Its conduction edge passes over up to as many empty levels that are spread over fewer than ten atoms.", "run_times": ["r²SCAN and HSE06 on the channel's crystal in our DFT code (8 atoms): 15 s on 16 vCPUs (AMD EPYC).", "melt, quench and vibrations of the glass with PET-MAD, 6 runs (116 atoms): 928 to 2,333 s each on 4 vCPUs (AMD EPYC, Intel Xeon).", "r²SCAN relaxation of the glass in our DFT code, 6 runs (116 atoms): 116 to 770 s each on 16 vCPUs (AMD EPYC, Intel Xeon).", "levels of the glass in our DFT code, once with HSE06 and twice with dielectric-dependent PBE0, 6 runs (116 atoms): 387 to 1,150 s each on 16 vCPUs (AMD EPYC, Intel Xeon).", "melt and quench of the insulator on the channel with PET-MAD, 10 runs (245 atoms): 624 to 1,297 s each on 16 vCPUs (AMD EPYC, Intel Xeon).", "r²SCAN relaxation of the stack in our DFT code, 10 runs (245 atoms): 139 to 278 s each on 16 vCPUs (AMD EPYC)."]}